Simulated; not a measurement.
{"formula": "Rb2AcReN4", "space_group": "Pmn2_1", "property": "orbital make-up of the electronic states", "method": {"name": "r²SCAN, with Löwdin's projections of the states", "program": "our DFT code", "known_error": "In our tests on 61 crystals, our DFT code and VASP agreed within 0.05 eV on a centre and 1 point on a share nine times in ten, but another choice of orbitals often changes a share by 10 to 60% of itself, and typically moves a centre by 0.1 eV, or by 0.3 for an early metal's d and 0.7 for a metal's p."}, "notes": ["Our DFT code projects the states on free atoms' orbitals, made orthogonal by Löwdin's method, and our own script averages over energy, so counts and shares are approximate.", "A shell's centre is the mean energy of the middle 80% of its filled states, over all its element's atoms, and its marks are the means around their 10% and 90% points. Its count includes its share of the bonds, so a formally empty shell has one too.", "What a shell has below the lowest energy that is counted, as in the 2s bands of N, O and F, is left out, so its count can be short.", "Energies are from the valence-band top, and states are counted down to −12 eV, or −17 for Rb 4p. A shell may have gaps between its marks, so its centre is a mean and needn't be a level. Weight in a distant band can pull a mark far out, and the centre too.", "The shares of the highest filled and the lowest empty state are means over any states that are degenerate with them. Those within 0.3 eV can differ, since a flatter band nearby can outweigh that state.", "The d shell of Ac is wide enough to take in part of the neighbours' states, so its weight in the filled states can be too high.", "The f shell of Ac is empty in the free atom, so its count is mixed in from other states, and its weight in the filled states depends much on the projection.", "r²SCAN puts the empty f levels of Ac too low, so their share of the lowest empty states can be too high.", "These states are calculated without spin–orbit coupling, which would split Rb 4p and Re 5d.", "The remaining notes are on the crystal's structure and ground state.", "The gap in r²SCAN is typically 20 to 30% too narrow, by our tests."], "caution": "Some of these results are doubtful; see the notes after them.", "structure": {"cell": {"a": 7.215, "b": 8.221, "c": 5.908}, "sites": [["Rb", "4b", 0.2314, 0.1347, 0], ["Ac", "2a", 0, 0.4054, 0.4782], ["Re", "2a", 0, 0.6692, 0.9526], ["N", "2a", 0, 0.4556, 0.0392], ["N", "2a", 0, 0.6683, 0.6483], ["N", "4b", 0.2137, 0.7722, 0.038]], "relaxed_in": "r²SCAN", "starting_structure": "a calculated one from the Alexandria database"}, "values": {"filled_shells": {"Rb 4p": {"electrons_per_atom": 5.9, "centre_eV": -11.07, "lower_mark_eV": -11.8, "upper_mark_eV": -10.7}, "Ac 6d": {"electrons_per_atom": 1.4, "centre_eV": -2.35, "lower_mark_eV": -4.5, "upper_mark_eV": -0.6}, "Ac 5f": {"electrons_per_atom": 0.4, "centre_eV": -1.92, "lower_mark_eV": -5.2, "upper_mark_eV": -0.4}, "Re 5d": {"electrons_per_atom": 4.3, "centre_eV": -3.95, "lower_mark_eV": -4.4, "upper_mark_eV": -3.7}, "N 2p": {"electrons_per_atom": 4.1, "centre_eV": -2.0, "lower_mark_eV": -4.1, "upper_mark_eV": -0.3}}, "shares_within_0.3_eV_of_the_valence_band_top_percent": {"N 2p": 91, "Ac 6d": 2, "Ac 5f": 2, "the rest": 5}, "shares_within_0.3_eV_of_the_conduction_band_bottom_percent": {"Re 5d": 12, "Ac 6d": 8, "N 2p": 5, "Ac 5f": 5, "the rest": 71}, "shares_of_the_highest_filled_state_percent": {"N 2p": 92, "Ac 5f": 2, "Ac 6d": 1, "the rest": 5}, "shares_of_the_lowest_empty_state_percent": {"Ac 5f": 7, "N 2p": 2, "Ac 6d": 1, "Re 5d": 1, "the rest": 89}}, "ground_state": {"method": "r²SCAN", "program": "our DFT code", "energy_above_hull_meV_per_atom": 13, "magnetic_order": "none"}, "notes_on_the_results": {"notes": ["The highest energy at which Rb 4p holds most of the states is −10.59 eV, and the next band begins 6.20 eV above that.", "The rest of the states lies in shells that aren't named, such as most elements' outer s, or in no orbital, as between the atoms. At the conduction-band bottom it is so large that the named shells are a poor description. Most metals' empty p shells aren't projected on, so their neighbours' counts and shares take in part of that weight."]}, "run_times": {"this_property": ["Our DFT code, r²SCAN single point with density of states (16 atoms, 60 k-points, 560-point k-mesh for the density of states): 40 s on 16 vCPUs (AMD EPYC)."]}}